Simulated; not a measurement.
{"material": "amorphous Dy₂Si₂O₇ on SiGe₃", "family": "amorphous insulators on silicon, germanium and other cubic channels", "design": {"channel": "SiGe3", "host": "Dy", "guest": "Si", "share": 0.5, "nitrogen": 0}, "what": "one periodic stack of amorphous Dy₂Si₂O₇ and SiGe₃(001), with two interfaces", "formula": "Dy22Ge64O93Si46", "method": "A stack is periodic, with two abrupt interfaces on SiGe₃(001), and has no native oxide, interlayer, hydrogen or fixed charge. The insulator has just enough extra anions to take the electrons of the faces' cut bonds. The channel is an unstrained, ordered cell of eight atoms, and not a random alloy. The insulator was melted and quenched between the faces by the learned potential PET-MAD, with every mass set to 25 u, under restraints that keep the channel whole, its back bonds free of anions, the anions apart and the film unpolarised. Then r²SCAN relaxed it for up to about eight steps at one k-point, with the channel's inner planes held, and lined up the two sides by the potentials at their atoms. The insulator's edges are medians over 6 cells of the glass alone, which PET-MAD quenched and r²SCAN relaxed. They are from PBE0 with 1/ε∞ of exact exchange, in one snapshot of PET-MAD's zero-point and 300 K vibrations. The channel's edges are HSE06's at r²SCAN's lattice, with the valence edge raised as spin–orbit coupling raises r²SCAN's. The code is our DFT code, but for the channel's lattice and spin–orbit shift and the glass's ε∞, which are VASP's.", "check_against_measurements": {"summary": "This method failed its check, against internal photoemission from one group on 12 channels and photoemission from seven groups on silicon. Between channels, a change in the insulator's conduction edge over the channel's valence edge was 0.68 eV off (root mean square), where 0.5 was allowed and predicting no change gives 0.70. A change of insulator was 0.69 eV off for electrons, against 0.64, and 0.87 for holes, against 0.92. Without silica, both were about twice as far off as predicting no change. Against internal photoemission, the conduction edges of insulators other than silica lay 0.5 eV too low on silicon, on average, and 0.5 eV too high on germanium. Barriers for holes were 0.7 eV too high on average, and Al₂O₃'s and HfO₂'s on silicon 0.9 to 2.3 eV too high. Nine of the alloy channels weren't compared, SiGe among them. The channel's gap, which the barrier for electrons subtracts, is unchecked, as are the density, the permittivity and the bonds.", "properties": {}}, "known_limit": "Where our DFT code holds a lanthanide's 4f shell in the core, it uses pslibrary's PAW files with an added f projector. That projector was set by agreement with VASP, so a repeat in VASP isn't wholly independent.", "caveats": ["The potential feels no long-range field, and it sets where the ions near the interface end up, and so the interface's dipole. Melting eight pairs again in r²SCAN moved their mean barriers by up to 0.7 eV, and the standard errors leave that out.", "A stack has a gap if r²SCAN gives it over 0.3 eV at its one k-point. The others are averaged in, and the mean is unsound if they are the majority.", "The learned potential treated Dy as Y. DFT has Dy with its 4f shell in the core, so the edges leave out any 4f levels.", "By our own rule, a cell is partly crystallised if its cations' strongest Bragg peak is over half a perfect crystal's. Glassy ones have 0.15 to 0.4 of it, and some lie between.", "The hybrid's gaps of these glasses can miss those of real films by about 2 eV either way. Silica's is 9.9 eV against a measured 8.9 (Afanas'ev and Stesmans, 2000)."], "this_stack": {"electron_barrier_ev": 2.522, "hole_barrier_ev": 3.919, "r2scan_gap_at_one_k_point_ev": 1.189}, "mean_of_all_stacks": {"electron_barrier_ev": 3.109, "hole_barrier_ev": 3.332, "percent_with_a_gap": 90.0}, "partly_crystallised": false, "strongest_bragg_peak_of_the_cations": 0.202, "mean_atom_of_the_channel_faces": {"bonds_to_insulator_anions": 2.062, "bonds_to_insulator_cations": 0.0, "bonds_along_the_face": 0.0, "share_with_under_four_bonds": 0.0}, "largest_force_left_ev_angstrom": 0.126, "quench_ps": 13.8, "structure_from_learned_potential": {"lattice_angstrom": [[11.229, 0.0, 0.0], [0.0, 11.229, 0.0], [0.0, 0.0, 31.538]], "sites_fractional": [["Ge", 0.0152, 0.9824, 0.4456], ["Ge", 0.2606, 0.2814, 0.4466], ["Ge", 0.0301, 0.53, 0.4397], ["Ge", 0.24, 0.7319, 0.4381], ["Ge", 0.5082, 0.0228, 0.4467], ["Ge", 0.7344, 0.2326, 0.4438], ["Ge", 0.4875, 0.4936, 0.4416], ["Ge", 0.7783, 0.7792, 0.4533], ["Ge", 0.3668, 0.1301, 0.402], ["Ge", 0.377, 0.6234, 0.3948], ["Ge", 0.8853, 0.1198, 0.4032], ["Ge", 0.8746, 0.6378, 0.4025], ["Si", 0.1327, 0.3867, 0.3969], ["Si", 0.1321, 0.8745, 0.3959], ["Si", 0.6317, 0.3806, 0.4007], ["Si", 0.6371, 0.8849, 0.4057], ["Si", 0.2525, 0.0023, 0.3561], ["Si", 0.2538, 0.5002, 0.353], ["Si", 0.753, 0.003, 0.3581], ["Si", 0.754, 0.5048, 0.3583], ["Ge", 0.003, 0.2538, 0.358], ["Ge", 0.0013, 0.7526, 0.3553], ["Ge", 0.5017, 0.2538, 0.3578], ["Ge", 0.5111, 0.7591, 0.3587], ["Ge", 0.1264, 0.1236, 0.3115], ["Ge", 0.3736, 0.3764, 0.3115], ["Ge", 0.1264, 0.6236, 0.3115], ["Ge", 0.3736, 0.8764, 0.3115], ["Ge", 0.6264, 0.1236, 0.3115], ["Ge", 0.8736, 0.3764, 0.3115], ["Ge", 0.6264, 0.6236, 0.3115], ["Ge", 0.8736, 0.8764, 0.3115], ["Ge", 0.0014, 0.9986, 0.266], ["Ge", 0.2486, 0.2514, 0.266], ["Ge", 0.0014, 0.4986, 0.266], ["Ge", 0.2486, 0.7514, 0.266], ["Ge", 0.5014, 0.9986, 0.266], ["Ge", 0.7486, 0.2514, 0.266], ["Ge", 0.5014, 0.4986, 0.266], ["Ge", 0.7486, 0.7514, 0.266], ["Ge", 0.3736, 0.1236, 0.2215], ["Ge", 0.3736, 0.6236, 0.2215], ["Ge", 0.8736, 0.1236, 0.2215], ["Ge", 0.8736, 0.6236, 0.2215], ["Si", 0.1264, 0.3764, 0.2215], ["Si", 0.1264, 0.8764, 0.2215], ["Si", 0.6264, 0.3764, 0.2215], ["Si", 0.6264, 0.8764, 0.2215], ["Si", 0.2486, 0.9986, 0.178], ["Si", 0.2486, 0.4986, 0.178], ["Si", 0.7486, 0.9986, 0.178], ["Si", 0.7486, 0.4986, 0.178], ["Ge", 0.0014, 0.2514, 0.178], ["Ge", 0.0014, 0.7514, 0.178], ["Ge", 0.5014, 0.2514, 0.178], ["Ge", 0.5014, 0.7514, 0.178], ["Ge", 0.1264, 0.1236, 0.1335], ["Ge", 0.3736, 0.3764, 0.1335], ["Ge", 0.1264, 0.6236, 0.1335], ["Ge", 0.3736, 0.8764, 0.1335], ["Ge", 0.6264, 0.1236, 0.1335], ["Ge", 0.8736, 0.3764, 0.1335], ["Ge", 0.6264, 0.6236, 0.1335], ["Ge", 0.8736, 0.8764, 0.1335], ["Ge", 0.0125, 0.9911, 0.0888], ["Ge", 0.2511, 0.2509, 0.089], ["Ge", 0.004, 0.4966, 0.0858], ["Ge", 0.2513, 0.7486, 0.085], ["Ge", 0.5011, 0.9962, 0.0862], ["Ge", 0.7492, 0.2514, 0.0874], ["Ge", 0.5024, 0.4935, 0.0887], ["Ge", 0.7493, 0.749, 0.0875], ["Ge", 0.3684, 0.1218, 0.0438], ["Ge", 0.3716, 0.6078, 0.0434], ["Ge", 0.8812, 0.1175, 0.0492], ["Ge", 0.8672, 0.6151, 0.042], ["Si", 0.1428, 0.3799, 0.0427], ["Si", 0.136, 0.8787, 0.0384], ["Si", 0.6238, 0.3731, 0.0426], ["Si", 0.6276, 0.8728, 0.0421], ["Si", 0.2335, 0.0323, 0.9938], ["Si", 0.2822, 0.4708, 0.9921], ["Si", 0.7825, 0.9761, 0.0064], ["Si", 0.7173, 0.5157, 0.9984], ["Ge", 0.0226, 0.2355, 0.0075], ["Ge", 0.9804, 0.7626, 0.0013], ["Ge", 0.485, 0.2544, 0.9999], ["Ge", 0.512, 0.7221, 0.0027], ["O", 0.6398, 0.6055, 0.8006], ["O", 0.0498, 0.4799, 0.6708], ["O", 0.4578, 0.9494, 0.6726], ["Dy", 0.4033, 0.1273, 0.6321], ["Si", 0.1495, 0.1871, 0.609], ["O", 0.9099, 0.7454, 0.8765], ["O", 0.7537, 0.8148, 0.7926], ["O", 0.947, 0.9309, 0.791], ["O", 0.1294, 0.8462, 0.8993], ["O", 0.1238, 0.6276, 0.8822], ["O", 0.1181, 0.0346, 0.4824], ["Dy", 0.2012, 0.5064, 0.6203], ["O", 0.1391, 0.6292, 0.4625], ["O", 0.3906, 0.3727, 0.4605], ["Si", 0.2121, 0.7434, 0.6999], ["Si", 0.656, 0.7099, 0.5934], ["Si", 0.6325, 0.7356, 0.7801], ["O", 0.0353, 0.958, 0.659], ["Si", 0.9946, 0.6, 0.692], ["O", 0.7594, 0.8065, 0.588], ["O", 0.2864, 0.0106, 0.9462], ["O", 0.0569, 0.1968, 0.6494], ["O", 0.6835, 0.0358, 0.8918], ["O", 0.932, 0.6663, 0.6517], ["Si", 0.6271, 0.6086, 0.5069], ["Si", 0.4758, 0.1377, 0.8063], ["Dy", 0.2556, 0.0512, 0.5304], ["O", 0.9191, 0.4473, 0.8964], ["O", 0.5661, 0.779, 0.6277], ["O", 0.3473, 0.688, 0.714], ["Si", 0.0215, 0.2062, 0.8444], ["Si", 0.0046, 0.0838, 0.678], ["O", 0.3343, 0.7722, 0.4791], ["O", 0.8298, 0.3528, 0.5681], ["Si", 0.5692, 0.9214, 0.6413], ["Si", 0.2461, 0.4353, 0.791], ["O", 0.7457, 0.0663, 0.9689], ["Si", 0.8417, 0.8919, 0.759], ["O", 0.4048, 0.1792, 0.5626], ["O", 0.5116, 0.4964, 0.7088], ["O", 0.5164, 0.177, 0.9542], ["Dy", 0.011, 0.3349, 0.5333], ["O", 0.4316, 0.8649, 0.8797], ["O", 0.8856, 0.1816, 0.8324], ["Si", 0.8642, 0.3621, 0.9328], ["O", 0.9081, 0.0229, 0.9065], ["O", 0.5984, 0.3098, 0.5416], ["Si", 0.0022, 0.4338, 0.7894], ["O", 0.0561, 0.3368, 0.8241], ["O", 0.2386, 0.5216, 0.9466], ["O", 0.7902, 0.2866, 0.4936], ["O", 0.6151, 0.0987, 0.8098], ["O", 0.1055, 0.0889, 0.834], ["O", 0.0913, 0.1762, 0.5633], ["O", 0.2021, 0.7305, 0.6485], ["Dy", 0.4928, 0.4746, 0.8259], ["O", 0.9631, 0.3638, 0.7459], ["O", 0.0944, 0.6748, 0.7185], ["O", 0.7095, 0.5987, 0.6189], ["Dy", 0.1014, 0.8647, 0.6053], ["Dy", 0.3949, 0.3633, 0.5349], ["O", 0.7648, 0.4452, 0.9568], ["Si", 0.7872, 0.0959, 0.9206], ["O", 0.749, 0.9879, 0.5356], ["Dy", 0.8803, 0.4777, 0.6201], ["O", 0.2287, 0.8679, 0.728], ["O", 0.8727, 0.8757, 0.9879], ["O", 0.3251, 0.5319, 0.5666], ["Dy", 0.7542, 0.7252, 0.6794], ["O", 0.4994, 0.2815, 0.7888], ["Dy", 0.5414, 0.3036, 0.719], ["O", 0.7609, 0.0053, 0.7437], ["O", 0.87, 0.5591, 0.7194], ["O", 0.2827, 0.4785, 0.6875], ["O", 0.0169, 0.7019, 0.9513], ["O", 0.7791, 0.7594, 0.5106], ["O", 0.6068, 0.7597, 0.7306], ["O", 0.6408, 0.6624, 0.4601], ["Dy", 0.3605, 0.7148, 0.5408], ["O", 0.7286, 0.3588, 0.7504], ["O", 0.0757, 0.1139, 0.7225], ["O", 0.2863, 0.4324, 0.8408], ["Dy", 0.4309, 0.887, 0.7378], ["Si", 0.7365, 0.0553, 0.6957], ["Dy", 0.7821, 0.5694, 0.8564], ["Si", 0.8381, 0.4089, 0.7214], ["O", 0.228, 0.27, 0.5019], ["O", 0.4165, 0.1412, 0.8534], ["O", 0.6967, 0.9325, 0.6676], ["O", 0.5161, 0.8016, 0.8036], ["O", 0.1231, 0.5124, 0.7837], ["O", 0.0475, 0.4637, 0.582], ["Si", 0.037, 0.7319, 0.9006], ["Si", 0.3804, 0.543, 0.7171], ["O", 0.4201, 0.7593, 0.9603], ["O", 0.2565, 0.8643, 0.5613], ["O", 0.2265, 0.0629, 0.6125], ["O", 0.2368, 0.3141, 0.7648], ["O", 0.3985, 0.0495, 0.7741], ["Si", 0.7286, 0.3655, 0.532], ["Dy", 0.5919, 0.0983, 0.5391], ["O", 0.1153, 0.1188, 0.9802], ["O", 0.6258, 0.6189, 0.9828], ["O", 0.8755, 0.812, 0.7199], ["O", 0.5765, 0.6839, 0.5501], ["Dy", 0.3052, 0.7173, 0.9097], ["Dy", 0.1277, 0.4348, 0.8904], ["Si", 0.5181, 0.7701, 0.8565], ["O", 0.3781, 0.3661, 0.9831], ["O", 0.6173, 0.1372, 0.465], ["Dy", 0.4786, 0.0482, 0.9066], ["O", 0.9848, 0.4427, 0.481], ["O", 0.6294, 0.1468, 0.6922], ["O", 0.4489, 0.008, 0.4991], ["Dy", 0.7191, 0.2621, 0.8134], ["O", 0.6579, 0.7676, 0.8696], ["O", 0.961, 0.8728, 0.559], ["Dy", 0.1105, 0.0422, 0.9074], ["Si", 0.8236, 0.8678, 0.5447], ["O", 0.5568, 0.0167, 0.6037], ["O", 0.069, 0.2332, 0.8929], ["O", 0.9022, 0.8877, 0.4644], ["Dy", 0.8042, 0.9047, 0.8567], ["O", 0.4484, 0.643, 0.8646], ["O", 0.7214, 0.5086, 0.5219], ["O", 0.3566, 0.5158, 0.7693], ["O", 0.8931, 0.5031, 0.8091], ["O", 0.6592, 0.4154, 0.8523], ["Dy", 0.1251, 0.9988, 0.7719], ["O", 0.4994, 0.5325, 0.4987], ["O", 0.3785, 0.2332, 0.6881], ["O", 0.2349, 0.3019, 0.6195], ["Dy", 0.195, 0.2995, 0.6996], ["O", 0.9707, 0.33, 0.9659], ["O", 0.7997, 0.2399, 0.9169], ["O", 0.8165, 0.3743, 0.6732], ["O", 0.8625, 0.1063, 0.6798]]}, "structure_after_r2scan": {"lattice_angstrom": [[11.229, 0.0, 0.0], [0.0, 11.229, 0.0], [0.0, 0.0, 31.538]], "sites_fractional": [["Ge", 0.0035, 0.981, 0.444], ["Ge", 0.2596, 0.272, 0.4423], ["Ge", 0.0301, 0.526, 0.442], ["Ge", 0.2331, 0.7353, 0.4376], ["Ge", 0.5027, 0.0243, 0.4473], ["Ge", 0.7228, 0.2347, 0.4449], ["Ge", 0.4735, 0.492, 0.4403], ["Ge", 0.7674, 0.7803, 0.4551], ["Ge", 0.3665, 0.1252, 0.3996], ["Ge", 0.3705, 0.6272, 0.3943], ["Ge", 0.8777, 0.1248, 0.4046], ["Ge", 0.8696, 0.6345, 0.4063], ["Si", 0.1284, 0.3855, 0.3973], ["Si", 0.1246, 0.8754, 0.3957], ["Si", 0.6253, 0.3825, 0.4015], ["Si", 0.6317, 0.8851, 0.407], ["Si", 0.2488, 0.9984, 0.355], ["Si", 0.2512, 0.4984, 0.3528], ["Si", 0.7496, 0.0027, 0.3586], ["Si", 0.7528, 0.5042, 0.3587], ["Ge", 0.0001, 0.253, 0.3576], ["Ge", 0.9965, 0.7476, 0.3561], ["Ge", 0.5008, 0.2532, 0.3569], ["Ge", 0.5098, 0.7594, 0.3582], ["Ge", 0.1264, 0.1236, 0.3115], ["Ge", 0.3736, 0.3764, 0.3115], ["Ge", 0.1264, 0.6236, 0.3115], ["Ge", 0.3736, 0.8764, 0.3115], ["Ge", 0.6264, 0.1236, 0.3115], ["Ge", 0.8736, 0.3764, 0.3115], ["Ge", 0.6264, 0.6236, 0.3115], ["Ge", 0.8736, 0.8764, 0.3115], ["Ge", 0.0014, 0.9986, 0.266], ["Ge", 0.2486, 0.2514, 0.266], ["Ge", 0.0014, 0.4986, 0.266], ["Ge", 0.2486, 0.7514, 0.266], ["Ge", 0.5014, 0.9986, 0.266], ["Ge", 0.7486, 0.2514, 0.266], ["Ge", 0.5014, 0.4986, 0.266], ["Ge", 0.7486, 0.7514, 0.266], ["Ge", 0.3736, 0.1236, 0.2215], ["Ge", 0.3736, 0.6236, 0.2215], ["Ge", 0.8736, 0.1236, 0.2215], ["Ge", 0.8736, 0.6236, 0.2215], ["Si", 0.1264, 0.3764, 0.2215], ["Si", 0.1264, 0.8764, 0.2215], ["Si", 0.6264, 0.3764, 0.2215], ["Si", 0.6264, 0.8764, 0.2215], ["Si", 0.2486, 0.9986, 0.178], ["Si", 0.2486, 0.4986, 0.178], ["Si", 0.7486, 0.9986, 0.178], ["Si", 0.7486, 0.4986, 0.178], ["Ge", 0.0014, 0.2514, 0.178], ["Ge", 0.0014, 0.7514, 0.178], ["Ge", 0.5014, 0.2514, 0.178], ["Ge", 0.5014, 0.7514, 0.178], ["Ge", 0.1264, 0.1236, 0.1335], ["Ge", 0.3736, 0.3764, 0.1335], ["Ge", 0.1264, 0.6236, 0.1335], ["Ge", 0.3736, 0.8764, 0.1335], ["Ge", 0.6264, 0.1236, 0.1335], ["Ge", 0.8736, 0.3764, 0.1335], ["Ge", 0.6264, 0.6236, 0.1335], ["Ge", 0.8736, 0.8764, 0.1335], ["Ge", 0.0063, 0.9976, 0.088], ["Ge", 0.2529, 0.2492, 0.0885], ["Ge", 0.0032, 0.4967, 0.0862], ["Ge", 0.2491, 0.7512, 0.0858], ["Ge", 0.4996, 0.9976, 0.0862], ["Ge", 0.7485, 0.2514, 0.0871], ["Ge", 0.4995, 0.494, 0.0889], ["Ge", 0.7504, 0.7483, 0.0874], ["Ge", 0.3674, 0.1202, 0.0408], ["Ge", 0.3679, 0.6101, 0.0438], ["Ge", 0.8753, 0.1201, 0.0444], ["Ge", 0.8691, 0.6152, 0.0408], ["Si", 0.141, 0.3788, 0.0432], ["Si", 0.1313, 0.8827, 0.0392], ["Si", 0.6183, 0.3708, 0.0426], ["Si", 0.6264, 0.8728, 0.0425], ["Si", 0.226, 0.0297, 0.9921], ["Si", 0.277, 0.4722, 0.9932], ["Si", 0.7768, 0.9719, 0.0034], ["Si", 0.7122, 0.5162, 0.0009], ["Ge", 0.0241, 0.2381, 0.0051], ["Ge", 0.9823, 0.7676, 0.0015], ["Ge", 0.4805, 0.2561, 0.9959], ["Ge", 0.5105, 0.723, 0.0039], ["O", 0.6088, 0.6048, 0.8026], ["O", 0.0112, 0.4688, 0.6758], ["O", 0.4194, 0.944, 0.6757], ["Dy", 0.3649, 0.1285, 0.6347], ["Si", 0.1135, 0.1911, 0.6082], ["O", 0.8958, 0.7423, 0.8803], ["O", 0.7269, 0.8132, 0.7932], ["O", 0.915, 0.9375, 0.7912], ["O", 0.1163, 0.8581, 0.8893], ["O", 0.1134, 0.632, 0.8819], ["O", 0.1034, 0.0268, 0.4827], ["Dy", 0.1614, 0.5036, 0.62], ["O", 0.1361, 0.6303, 0.4633], ["O", 0.38, 0.3714, 0.4588], ["Si", 0.1737, 0.74, 0.7009], ["Si", 0.6247, 0.7092, 0.5948], ["Si", 0.6049, 0.7346, 0.7816], ["O", 0.0008, 0.9597, 0.6601], ["Si", 0.9554, 0.5907, 0.6957], ["O", 0.7306, 0.8039, 0.591], ["O", 0.2778, 0.995, 0.9454], ["O", 0.0075, 0.1956, 0.6443], ["O", 0.6869, 0.053, 0.8838], ["O", 0.8915, 0.6528, 0.655], ["Si", 0.5985, 0.611, 0.5076], ["Si", 0.3954, 0.1349, 0.8132], ["Dy", 0.2399, 0.0533, 0.5286], ["O", 0.9006, 0.4513, 0.8967], ["O", 0.5346, 0.7788, 0.6292], ["O", 0.3103, 0.6861, 0.7161], ["Si", 0.9905, 0.2183, 0.8451], ["Si", 0.9648, 0.0867, 0.6767], ["O", 0.3213, 0.7805, 0.48], ["O", 0.7812, 0.348, 0.5727], ["Si", 0.5307, 0.9201, 0.6439], ["Si", 0.2141, 0.4334, 0.7919], ["O", 0.7303, 0.0438, 0.9622], ["Si", 0.8083, 0.8967, 0.76], ["O", 0.378, 0.1838, 0.567], ["O", 0.475, 0.4916, 0.7077], ["O", 0.5051, 0.1873, 0.9473], ["Dy", 0.959, 0.3326, 0.5363], ["O", 0.4192, 0.8696, 0.8822], ["O", 0.8519, 0.2012, 0.8348], ["Si", 0.8588, 0.3655, 0.935], ["O", 0.9072, 0.024, 0.9027], ["O", 0.5639, 0.3097, 0.5375], ["Si", 0.9698, 0.4467, 0.793], ["O", 0.025, 0.3525, 0.8275], ["O", 0.2271, 0.5241, 0.9485], ["O", 0.7715, 0.2992, 0.4954], ["O", 0.5287, 0.0931, 0.8294], ["O", 0.0715, 0.1059, 0.8282], ["O", 0.0733, 0.1904, 0.5598], ["O", 0.1654, 0.7294, 0.6496], ["Dy", 0.4613, 0.4827, 0.8287], ["O", 0.9191, 0.3685, 0.7528], ["O", 0.056, 0.6719, 0.7194], ["O", 0.6728, 0.5957, 0.6201], ["Dy", 0.0829, 0.8752, 0.6067], ["Dy", 0.3654, 0.3611, 0.5331], ["O", 0.7583, 0.4457, 0.9589], ["Si", 0.788, 0.095, 0.918], ["O", 0.7244, 0.9947, 0.542], ["Dy", 0.8354, 0.4666, 0.6263], ["O", 0.1924, 0.8659, 0.7277], ["O", 0.8694, 0.8725, 0.9863], ["O", 0.2845, 0.5267, 0.5659], ["Dy", 0.7211, 0.7287, 0.6801], ["O", 0.4431, 0.2671, 0.793], ["Dy", 0.4955, 0.3004, 0.7241], ["O", 0.719, 0.0094, 0.7479], ["O", 0.8293, 0.5585, 0.7239], ["O", 0.2441, 0.4809, 0.688], ["O", 0.0386, 0.7243, 0.9509], ["O", 0.7611, 0.7715, 0.5128], ["O", 0.5744, 0.7562, 0.7322], ["O", 0.627, 0.6658, 0.4623], ["Dy", 0.3302, 0.7109, 0.5408], ["O", 0.6839, 0.3543, 0.7594], ["O", 0.0406, 0.1242, 0.7197], ["O", 0.2585, 0.4334, 0.8412], ["Dy", 0.3912, 0.8786, 0.7404], ["Si", 0.6962, 0.0564, 0.699], ["Dy", 0.7546, 0.5667, 0.8608], ["Si", 0.7916, 0.4085, 0.7295], ["O", 0.2382, 0.2419, 0.4969], ["O", 0.3223, 0.1282, 0.859], ["O", 0.657, 0.9345, 0.6708], ["O", 0.4914, 0.8031, 0.8058], ["O", 0.0951, 0.5152, 0.7828], ["O", 0.0011, 0.4526, 0.5874], ["Si", 0.031, 0.7413, 0.8988], ["Si", 0.3451, 0.5408, 0.7173], ["O", 0.4194, 0.757, 0.9609], ["O", 0.2377, 0.8649, 0.5627], ["O", 0.1886, 0.0655, 0.613], ["O", 0.1992, 0.3127, 0.7657], ["O", 0.3316, 0.0417, 0.7785], ["Si", 0.6932, 0.3684, 0.533], ["Dy", 0.5638, 0.1009, 0.5424], ["O", 0.1185, 0.1258, 0.9767], ["O", 0.6232, 0.6194, 0.9838], ["O", 0.8403, 0.8242, 0.7189], ["O", 0.5481, 0.6877, 0.5505], ["Dy", 0.2894, 0.7328, 0.9144], ["Dy", 0.111, 0.4408, 0.8942], ["Si", 0.5011, 0.7718, 0.8588], ["O", 0.3751, 0.3717, 0.9819], ["O", 0.6099, 0.1373, 0.4671], ["Dy", 0.4768, 0.0564, 0.8987], ["O", 0.9971, 0.4384, 0.4853], ["O", 0.5881, 0.1475, 0.6965], ["O", 0.4343, 0.0156, 0.4991], ["Dy", 0.6696, 0.2433, 0.8216], ["O", 0.642, 0.7668, 0.8704], ["O", 0.9351, 0.8794, 0.5639], ["Dy", 0.1328, 0.0561, 0.8976], ["Si", 0.798, 0.8731, 0.5496], ["O", 0.518, 0.0157, 0.6065], ["O", 0.051, 0.2367, 0.8922], ["O", 0.8946, 0.8827, 0.4631], ["Dy", 0.8016, 0.8983, 0.8573], ["O", 0.4271, 0.6472, 0.8675], ["O", 0.6918, 0.5117, 0.5246], ["O", 0.3281, 0.5093, 0.7695], ["O", 0.8699, 0.5305, 0.8119], ["O", 0.6259, 0.409, 0.8538], ["Dy", 0.098, 0.0107, 0.7696], ["O", 0.4728, 0.5371, 0.4977], ["O", 0.3373, 0.2332, 0.6911], ["O", 0.1972, 0.3022, 0.6235], ["Dy", 0.1502, 0.3047, 0.7003], ["O", 0.9763, 0.344, 0.9648], ["O", 0.7983, 0.2386, 0.9232], ["O", 0.7683, 0.3715, 0.6814], ["O", 0.8225, 0.1041, 0.6821]]}, "definitions": "The barrier for holes is the channel's valence edge less the insulator's, and that for electrons is the insulator's conduction edge less the channel's. By our own rule, the glass's valence edge passes over one filled level for every 20 anions, which in oxides usually puts it 0.2 to 0.7 eV under the highest, and with nitrogen can put it further. Its conduction edge passes over up to as many empty levels that are spread over fewer than ten atoms.", "run_times": ["r²SCAN and HSE06 on the channel's crystal in our DFT code (8 atoms): 227 s on 16 vCPUs (AMD EPYC).", "melt, quench and vibrations of the glass with PET-MAD, 6 runs (110 atoms): 1,764 to 3,794 s each on 4 vCPUs (AMD EPYC).", "r²SCAN relaxation of the glass in our DFT code, 6 runs (110 atoms): 126 to 556 s each on 16 vCPUs (AMD EPYC, Intel Xeon).", "levels of the glass in our DFT code, once with HSE06 and twice with dielectric-dependent PBE0, 6 runs (110 atoms): 210 to 660 s each on 16 vCPUs (AMD EPYC, Intel Xeon).", "melt and quench of the insulator on the channel with PET-MAD, 10 runs (225 atoms): 1,137 to 1,587 s each on 16 vCPUs (AMD EPYC).", "r²SCAN relaxation of the stack in our DFT code, 10 runs (225 atoms): 158 to 414 s each on 16 vCPUs (AMD EPYC, Intel Xeon)."]}